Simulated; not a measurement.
{"formula": "ZnInGaO4", "space_group": "R3m", "property": "point defect", "of": {"defect": "As on In's site"}, "method": {"name": "DD-RSH-CAM supercell at one k-point, with the atoms relaxed from where r²SCAN left them after a search in PBEsol, and corrected for its size, with r²SCAN's changes of energy in a larger supercell of 175 atoms", "program": "VASP 6.6.1, with our DFT code for the band gap and the permittivities, and pydefect 0.10.1 for the correction", "known_error": "This sort of defect wasn't checked systematically, but donors' levels deeper than 0.1 eV were 0.4 eV from measured ones on average, and anion vacancies' 0.2 eV; those tests had no larger supercell and no relaxation in the hybrid. This method failed a later check on impurities of many sorts, though it would have passed without the cases in Ge. It missed 6 of 24 measured levels, and we allowed at most a fifth. With each missed one put at a band edge, it was off by 19% of the gap on average, and a guess of mid-gap by 28%. That leaves out 82 more, which it hadn't settled or hadn't been run for. Of the 17 in hosts other than Ge it missed 3, and was off by 14%, against that guess's 25%."}, "notes": ["Charges from +2 to 0 were calculated, in a supercell of 63 atoms whose images lie 9.9 Å apart. There, at one mean-value k-point, away from Γ, VASP relaxed 13 defect structures with PBEsol, and then, with r²SCAN, the best at each charge that the defect held. A relaxation stops, often at its first step in the second functional, once it is predicted to gain under 4 meV more in the first or 8 meV in the second, and that gain is counted. One that runs out of steps may have up to 50 meV left. The size correction (after Kumagai and Oba) uses a static permittivity of 9.4 to 13.0 by axis.", "Only the nearest neighbours are listed, so longer bonds may be left out.", "In our tests on nine oxides of Zn, Cd or main-group metals, DD-RSH-CAM's gap was always wider than the measured one, by 0.7 eV on average. So this gap may be too wide, and levels may lie nearer one edge or both than is given.", "The remaining notes are on the crystal's structure and ground state.", "The gap of an oxide of Zn, Cd, In or tetravalent Sn in r²SCAN is often half the real one."], "caution": "Some of these results are doubtful; see the notes after them.", "values": {"host_band_gap_eV": 4.47, "stable_charges": [2, 0], "further_charges_may_be_stable": true, "transition_levels": [{"charges": "+2/0", "above_valence_band_eV": 3.64, "below_conduction_band_eV": 0.83}]}, "structure": {"cell": {"a": 3.311, "c": 25.764}, "sites": [["Zn", "3a", 0, 0, 0], ["In", "3a", 0, 0, 0.2157], ["Ga", "3a", 0, 0, 0.4316], ["O", "3a", 0, 0, 0.0977], ["O", "3a", 0, 0, 0.3553], ["O", "3a", 0, 0, 0.5074], ["O", "3a", 0, 0, 0.9235]], "relaxed_in": "r²SCAN", "starting_structure": "a calculated one from the Materials Project"}, "ground_state": {"method": "r²SCAN", "program": "our DFT code", "energy_above_hull_meV_per_atom": 22, "magnetic_order": "none"}, "notes_on_the_results": {"notes": ["VASP then relaxed the perfect cell and four of the defect's structures in DD-RSH-CAM, on the same lattice. The perfect cell's atoms moved by up to 0.02 Å, which gained 0.05 eV, and the defect's structures were given the same moves beforehand. The valence-band top is the perfect cell's highest level, moved by r²SCAN's step from its k-point to the true top. The gap of 4.47 eV is DD-RSH-CAM's by our DFT code on r²SCAN's structure, plus the 0.05 eV by which relaxing widened it at the cell's k-point. DD-RSH-CAM's share of exact exchange falls from 100% at short range to 24% at long range, which is the inverse of the crystal's electronic permittivity, and is half way between at 0.3 Å.", "With r²SCAN, VASP also relaxed the states that are stable or nearly so in a larger supercell, of 175 atoms whose images lie 12.8 Å apart, and corrected them likewise. That changed their energies by −0.06 eV at +2, 0.00 eV at +1 and +0.01 eV at 0. DD-RSH-CAM wasn't run in that cell, and its energies at those charges are given the same changes.", "As the Fermi level rises through the gap, the defect's charge goes from +2 to 0. (+2/0) lies 3.64 eV above the valence-band top and 0.83 eV below the conduction-band bottom. It takes more than one electron at once (negative U), and there the charge +1 lies 0.63 eV higher. No negative state was found to be stable in the gap.", "Counting from the valence-band top, the study from r²SCAN's energies, in HSE06's gap of 3.0 eV, has (+2/+1) at 2.33 eV; (+1/0) unsettled at 2.57 eV. That puts (+2/+1) 0.68 eV below HSE06's conduction-band bottom. That study's energy at a charge of +1 isn't plain r²SCAN's, whose self-interaction tends to spread a carrier. The trapped electron's energy is taken from its orbital, as calculated in the same structure without that carrier. Not all of that study's levels are settled.", "At a charge of +2, it has 6 O at 1.87 Å, where In had 6 O at 2.18 Å. At a charge of 0, it has 3 O at 1.84 to 1.90 Å, where In had 6 O at 2.18 Å (of which 3 O are now 2.51 to 2.63 Å away), and lies 0.3 Å off the site.", "The defect's own relaxation in DD-RSH-CAM gained 0.05 eV at +2, 0.02 eV at +1 and 0.37 eV at 0. With self-interaction taken out, the study in r²SCAN traps an electron 0.68 eV from the conduction-band bottom, at a charge of +1. Methods can differ by half an eV or more on such a carrier, even on one structure.", "No run was made at a negative charge, since the search stops where PBEsol shows no level of the defect's own for more electrons, so such a state isn't ruled out.", "This defect has settled charges or levels only in DD-RSH-CAM, so no other functional confirms them.", "Across a series of dopants on In's site in this crystal, r²SCAN, HSE06 and DD-RSH-CAM only partly agree on the trend of the levels that all three give as values. Among 10 dopants, 23 pairs of those levels have the same charges and lie at least 5% of the gap apart in some functional, and all three put 18 of these pairs in the same order. That leaves out any level that one of them doesn't settle, on which they may agree less. On whether a dopant can turn positive, negative, both or neither anywhere in the gap, they agree for 10 of the 11 whose stable charges all three give."]}, "run_times": {"this_property": ["Our DFT code, r²SCAN DFPT permittivity and Born charges with their ground state (7 atoms, 256 k-points, further k-points of its own for the field's response): 12 s on 16 vCPUs (AMD EPYC).", "Our DFT code, RPA@r²SCAN dielectric matrix at one q-point with its ground state (7 atoms, 16 k-points, 732 empty bands, 150 eV screening cutoff): 9 s on 4 vCPUs (AMD EPYC).", "Our DFT code, DD-RSH-CAM single point (7 atoms, 121 k-points): 15 s on 16 vCPUs (AMD EPYC).", "Our DFT code, DD-RSH-CAM's screened stand-in single point with band energies (7 atoms, 121 k-points, bands at 3 k-points): 36 s on 16 vCPUs (AMD EPYC).", "Our DFT code, r²SCAN single point (7 atoms, 121 k-points): 4 s on 4 vCPUs (AMD EPYC).", "Our DFT code, HSE06 single point with band energies (7 atoms, 121 k-points, bands at 3 k-points): 31 s on 16 vCPUs (AMD EPYC).", "Our DFT code, r²SCAN single point with band energies (7 atoms, 432 k-points, bands at 4 k-points): 5 s on 4 vCPUs (AMD EPYC).", "Our DFT code, r²SCAN DFPT Γ-point phonons, permittivity and Born charges with their ground state (7 atoms, 256 k-points, further k-points of its own for the field's response): 15 s on 16 vCPUs (AMD EPYC).", "pydefect, finite-size charge corrections, 16 runs: 2 to 6 s each on 4 vCPUs, summing to 37 s.", "Its runs, timed or not, include those on the perfect crystal, and the semilocal search for the defect's structures."]}}